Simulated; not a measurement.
{"material": "amorphous Sc₀.₈Al₀.₂O₁.₅ on 4H-SiC", "family": "amorphous insulators on GaN and silicon carbide", "design": {"channel": "4H-SiC", "host": "Sc", "guest": "Al", "share": 0.2, "nitrogen": 0}, "what": "one cell of amorphous Sc₀.₈Al₀.₂O₁.₅", "formula": "Al9Sc35O66", "method": "Quenched from the melt with the learned potential PET-MAD, which also gave the vibrations, and relaxed with its cell in r²SCAN (our DFT code). The gap with vibrations is from one snapshot, so its difference from the gap at rest is noisy. A gap is at Γ. It passes over one filled level for every 20 anions, and up to as many empty ones that are spread over fewer than ten atoms. The number of empty levels that are passed over is 1 in r²SCAN, 0 in HSE06, and in dielectric-dependent PBE0 0 at rest and 0 in the snapshot. So those four gaps may not all end on the same level. With no empty level passed over in each, and the same filled ones, the gaps would be 4.41, 5.67, 6.51 and 6.26 eV. Our DFT code is version 0.2.0, and VASP is version 6.6.1, in our patched build r10. PET-MAD gives forces in two ways, as the gradient of its energy and by a quicker direct prediction, which needn't agree with it. This cell was quenched with the gradient, and the glasses in the method's own check against measurements with the direct forces. The optical permittivity is from r²SCAN in VASP.", "check_against_measurements": {"summary": "Barriers for holes were compared with 18 photoemission values from three groups, mostly of simple oxides on GaN. A change of insulator within one group's values was 0.63 eV off, against 1.03 eV for predicting no change, but among the metal oxides alone it was hardly better than predicting no change. Barriers for electrons failed the same check (1.6 eV off, no better than no change), and oxynitrides, the interface's own dipole and the other properties are unchecked.", "properties": {"barrier for holes": {"bar": "missed, with an error in a change of 0.63 eV, where 0.5 was allowed and predicting no change gives 1.03", "least_change_taken_as_resolved": "0.65 eV"}}, "failed": {"barrier for electrons": "an error in a change of 1.63 eV, against a bar of 0.50 and 1.60 for predicting no change"}}, "known_limit": "Against 12 measured cases on GaN and SiC, ten of this method's conduction edges were within about 0.8 eV, as often high as low. MgO's was about 3 eV too low, and that of an oxide of Al and Ti 1.5 eV too high. So a change in the barrier for electrons between insulators was no better than predicting none.", "caveats": ["By our own rule, a cell is partly crystallised if its cations' strongest Bragg peak is over half a perfect crystal's. Glassy ones have 0.15 to 0.4 of it, and some lie between.", "The hybrid's gaps of these glasses can miss those of real films by about 2 eV either way. Silica's is 9.9 eV against a measured 8.9 (Afanas'ev and Stesmans, 2000), and MgO's barriers on GaN are 2.3 eV for holes and 0.1 for electrons, against a measured 1.2 and 2.8 (Supardan and colleagues, 2019)."], "quench_ps": 13.8, "partly_crystallised": false, "density_g_cm3": 3.604, "optical_permittivity_zz": 3.892, "gap_ev": {"r2scan": 4.531, "hse06": 5.674, "dielectric_dependent_pbe0": 6.507, "dielectric_dependent_pbe0_with_vibrations": 6.257}, "cations": {"Al": {"anions_around": 4.778, "median_bond_angstrom": 1.826}, "Sc": {"anions_around": 5.943, "median_bond_angstrom": 2.114}}, "largest_force_left_ev_angstrom": 0.017, "structure_from_learned_potential": {"lattice_angstrom": [[10.976, 0.0, 0.0], [0.0, 10.976, 0.0], [0.0, 0.0, 10.976]], "sites_fractional": [["Al", 0.4939, 0.1972, 0.9497], ["O", 0.7196, 0.4498, 0.6789], ["O", 0.3833, 0.9396, 0.6988], ["Sc", 0.0773, 0.4368, 0.1437], ["O", 0.0657, 0.2459, 0.8812], ["Sc", 0.2769, 0.5741, 0.601], ["O", 0.0282, 0.171, 0.6357], ["O", 0.4616, 0.0314, 0.904], ["Sc", 0.7385, 0.0528, 0.5069], ["O", 0.8797, 0.0996, 0.3905], ["O", 0.3097, 0.8288, 0.9672], ["O", 0.4954, 0.219, 0.5662], ["O", 0.049, 0.8663, 0.0217], ["Sc", 0.8719, 0.6053, 0.6726], ["O", 0.6345, 0.1216, 0.0288], ["Sc", 0.5357, 0.8947, 0.3358], ["Sc", 0.5309, 0.2779, 0.3814], ["Sc", 0.2632, 0.592, 0.285], ["Sc", 0.4123, 0.4093, 0.1056], ["O", 0.577, 0.7551, 0.0412], ["Sc", 0.7672, 0.4161, 0.2104], ["O", 0.5882, 0.9311, 0.5392], ["O", 0.0704, 0.9189, 0.29], ["Sc", 0.7294, 0.1051, 0.8535], ["O", 0.4232, 0.7202, 0.2971], ["Sc", 0.3508, 0.083, 0.2209], ["O", 0.851, 0.7324, 0.0487], ["Sc", 0.7259, 0.7425, 0.1889], ["O", 0.6465, 0.7533, 0.3686], ["Sc", 0.9264, 0.2308, 0.0116], ["O", 0.6448, 0.2876, 0.2364], ["O", 0.3895, 0.2066, 0.0888], ["Sc", 0.3928, 0.752, 0.1151], ["Sc", 0.3495, 0.3136, 0.6862], ["Sc", 0.5697, 0.5816, 0.6552], ["O", 0.2917, 0.6578, 0.7654], ["Al", 0.9979, 0.8499, 0.602], ["Al", 0.6759, 0.7175, 0.9119], ["O", 0.498, 0.4183, 0.7128], ["O", 0.8211, 0.7245, 0.8076], ["O", 0.8512, 0.5929, 0.4617], ["O", 0.4423, 0.9366, 0.1678], ["Al", 0.3375, 0.0631, 0.7982], ["O", 0.5985, 0.4369, 0.4612], ["O", 0.8982, 0.4185, 0.0789], ["Sc", 0.9, 0.8672, 0.9129], ["Al", 0.146, 0.0943, 0.5498], ["O", 0.3509, 0.2209, 0.8503], ["O", 0.0751, 0.2453, 0.1348], ["O", 0.709, 0.5584, 0.9338], ["Al", 0.6131, 0.3, 0.6467], ["Al", 0.2378, 0.312, 0.3987], ["O", 0.5991, 0.2226, 0.7922], ["Sc", 0.393, 0.796, 0.8072], ["O", 0.7464, 0.2464, 0.5471], ["O", 0.8016, 0.2785, 0.891], ["Sc", 0.0205, 0.0886, 0.2498], ["O", 0.1238, 0.1872, 0.4152], ["O", 0.5352, 0.3567, 0.9855], ["O", 0.0795, 0.5796, 0.0084], ["O", 0.8782, 0.3721, 0.3508], ["Sc", 0.899, 0.5688, 0.9611], ["Sc", 0.6664, 0.3957, 0.869], ["O", 0.4162, 0.4705, 0.2802], ["O", 0.9768, 0.4161, 0.5661], ["O", 0.8699, 0.7685, 0.2972], ["Sc", 0.0172, 0.7661, 0.181], ["O", 0.0451, 0.5942, 0.2514], ["Sc", 0.5373, 0.5906, 0.3623], ["Sc", 0.7061, 0.1112, 0.2081], ["O", 0.2762, 0.131, 0.6382], ["O", 0.0158, 0.6898, 0.5953], ["O", 0.7041, 0.8995, 0.8936], ["O", 0.4396, 0.6188, 0.5396], ["O", 0.9035, 0.0591, 0.9142], ["Sc", 0.0358, 0.076, 0.7959], ["O", 0.9528, 0.5027, 0.8015], ["Sc", 0.5723, 0.9458, 0.0291], ["Al", 0.7917, 0.7447, 0.4433], ["O", 0.2751, 0.392, 0.5325], ["Sc", 0.6962, 0.8532, 0.6867], ["O", 0.1995, 0.655, 0.4456], ["Sc", 0.0459, 0.3658, 0.7355], ["O", 0.2135, 0.4341, 0.7558], ["O", 0.8741, 0.121, 0.1495], ["O", 0.6741, 0.9273, 0.1952], ["O", 0.359, 0.2254, 0.3423], ["Sc", 0.7736, 0.4323, 0.4964], ["O", 0.9952, 0.9025, 0.7532], ["O", 0.6743, 0.5644, 0.23], ["Sc", 0.0265, 0.5539, 0.4295], ["O", 0.1189, 0.9368, 0.5342], ["O", 0.7073, 0.6904, 0.5938], ["O", 0.5908, 0.0886, 0.3661], ["O", 0.5646, 0.7257, 0.7854], ["Sc", 0.4379, 0.0382, 0.5481], ["O", 0.3533, 0.9668, 0.3976], ["O", 0.2356, 0.3942, 0.0364], ["Al", 0.1922, 0.93, 0.0084], ["O", 0.7493, 0.0325, 0.6884], ["O", 0.8456, 0.8712, 0.5374], ["Sc", 0.2314, 0.5484, 0.9181], ["O", 0.1983, 0.034, 0.88], ["O", 0.2166, 0.7573, 0.2063], ["O", 0.2032, 0.0473, 0.1216], ["Sc", 0.2096, 0.8471, 0.3783], ["O", 0.166, 0.4241, 0.3136], ["Sc", 0.2136, 0.2127, 0.0046], ["Sc", 0.941, 0.2455, 0.4762], ["O", 0.3619, 0.5835, 0.051]]}, "structure_after_r2scan": {"lattice_angstrom": [[11.128, 0.092, 0.143], [0.092, 10.96, 0.18], [0.143, 0.18, 10.857]], "sites_fractional": [["Al", 0.4886, 0.2005, 0.9427], ["O", 0.7124, 0.4586, 0.6853], ["O", 0.3861, 0.9444, 0.6942], ["Sc", 0.0853, 0.432, 0.1355], ["O", 0.0652, 0.2418, 0.8755], ["Sc", 0.2844, 0.5716, 0.597], ["O", 0.0304, 0.1737, 0.6352], ["O", 0.4621, 0.0325, 0.9012], ["Sc", 0.7367, 0.0639, 0.5084], ["O", 0.8867, 0.1031, 0.3975], ["O", 0.3112, 0.8241, 0.9672], ["O", 0.4988, 0.2227, 0.5669], ["O", 0.0487, 0.8689, 0.0229], ["Sc", 0.8601, 0.6063, 0.6784], ["O", 0.626, 0.1224, 0.0264], ["Sc", 0.5422, 0.9004, 0.3375], ["Sc", 0.529, 0.2887, 0.3735], ["Sc", 0.2616, 0.5896, 0.2774], ["Sc", 0.3933, 0.3966, 0.1134], ["O", 0.5792, 0.7502, 0.0506], ["Sc", 0.7731, 0.4151, 0.2034], ["O", 0.5873, 0.9389, 0.5423], ["O", 0.0638, 0.9124, 0.295], ["Sc", 0.729, 0.1135, 0.8544], ["O", 0.4176, 0.6987, 0.2936], ["Sc", 0.3475, 0.0743, 0.2221], ["O", 0.8615, 0.73, 0.0596], ["Sc", 0.7326, 0.7407, 0.196], ["O", 0.6436, 0.7537, 0.3731], ["Sc", 0.9289, 0.2308, 0.0097], ["O", 0.655, 0.2873, 0.2351], ["O", 0.382, 0.2016, 0.087], ["Sc", 0.3976, 0.7475, 0.1169], ["Sc", 0.3472, 0.314, 0.6753], ["Sc", 0.5646, 0.5894, 0.6605], ["O", 0.3007, 0.656, 0.762], ["Al", 0.9885, 0.8592, 0.5997], ["Al", 0.6732, 0.7133, 0.9174], ["O", 0.4834, 0.4261, 0.704], ["O", 0.8212, 0.7184, 0.8208], ["O", 0.8422, 0.5966, 0.4771], ["O", 0.4437, 0.9304, 0.1695], ["Al", 0.3399, 0.0634, 0.7951], ["O", 0.5986, 0.4301, 0.4782], ["O", 0.9084, 0.418, 0.0756], ["Sc", 0.8976, 0.8676, 0.9173], ["Al", 0.147, 0.0981, 0.546], ["O", 0.3495, 0.22, 0.8419], ["O", 0.0748, 0.2398, 0.1307], ["O", 0.7106, 0.5551, 0.9518], ["Al", 0.6068, 0.3163, 0.6408], ["Al", 0.2465, 0.3064, 0.3865], ["O", 0.5996, 0.2353, 0.7929], ["Sc", 0.3901, 0.7981, 0.8032], ["O", 0.7527, 0.2529, 0.5526], ["O", 0.7939, 0.2814, 0.9049], ["Sc", 0.0172, 0.0853, 0.2526], ["O", 0.1258, 0.1925, 0.4081], ["O", 0.518, 0.3602, 0.9833], ["O", 0.0804, 0.5819, 0.0034], ["O", 0.8776, 0.374, 0.3472], ["Sc", 0.9018, 0.5715, 0.9594], ["Sc", 0.6624, 0.3988, 0.8767], ["O", 0.4493, 0.4438, 0.2849], ["O", 0.9834, 0.4216, 0.5578], ["O", 0.8737, 0.7595, 0.3076], ["Sc", 0.0209, 0.7622, 0.1843], ["O", 0.0631, 0.5815, 0.2606], ["Sc", 0.5384, 0.5829, 0.3647], ["Sc", 0.7025, 0.1119, 0.1997], ["O", 0.2752, 0.1339, 0.6301], ["O", 0.0038, 0.6987, 0.5937], ["O", 0.7035, 0.8971, 0.8967], ["O", 0.4448, 0.6247, 0.536], ["O", 0.9002, 0.0609, 0.9124], ["Sc", 0.0387, 0.0728, 0.7964], ["O", 0.9483, 0.4972, 0.7993], ["Sc", 0.5712, 0.9447, 0.028], ["Al", 0.784, 0.75, 0.4528], ["O", 0.2748, 0.3949, 0.5144], ["Sc", 0.6859, 0.8646, 0.6902], ["O", 0.199, 0.6553, 0.4485], ["Sc", 0.0493, 0.3681, 0.7292], ["O", 0.2119, 0.4393, 0.7424], ["O", 0.8731, 0.1195, 0.1508], ["O", 0.6749, 0.9259, 0.1931], ["O", 0.366, 0.2048, 0.3551], ["Sc", 0.7738, 0.4335, 0.4907], ["O", 0.989, 0.9029, 0.7538], ["O", 0.6899, 0.5631, 0.2483], ["Sc", 0.0188, 0.5778, 0.4441], ["O", 0.1155, 0.942, 0.5345], ["O", 0.7019, 0.7025, 0.604], ["O", 0.5914, 0.0877, 0.3627], ["O", 0.5611, 0.7267, 0.7958], ["Sc", 0.4356, 0.0493, 0.5356], ["O", 0.354, 0.9572, 0.3963], ["O", 0.2312, 0.3874, 0.0106], ["Al", 0.1932, 0.9243, 0.0127], ["O", 0.7446, 0.0382, 0.6905], ["O", 0.8381, 0.8796, 0.5379], ["Sc", 0.2322, 0.5483, 0.9144], ["O", 0.201, 0.0307, 0.8794], ["O", 0.216, 0.7626, 0.2067], ["O", 0.2041, 0.0395, 0.1242], ["Sc", 0.2081, 0.844, 0.3804], ["O", 0.2202, 0.4038, 0.2602], ["Sc", 0.2114, 0.2053, 0.9985], ["Sc", 0.9433, 0.2494, 0.4763], ["O", 0.3395, 0.5771, 0.0775]]}, "run_times": ["r²SCAN and HSE06 on the channel's crystal in our DFT code (8 atoms): 8 s on 16 vCPUs (Intel Xeon).", "melt and quench of the insulator on the channel with PET-MAD, 10 runs (280 atoms): 595 to 3,584 s each on 16 vCPUs (AMD EPYC, Intel Xeon).", "r²SCAN relaxation of the stack in our DFT code, 10 runs (376 atoms): 177 to 753 s each on 16 vCPUs (AMD EPYC, Intel Xeon).", "melt, quench and vibrations of the glass with PET-MAD, on its energy's gradient, 6 runs (110 atoms): 2,398 to 2,670 s each on 4 vCPUs (Intel Xeon).", "r²SCAN relaxation of the glass in our DFT code, 6 runs (110 atoms): 68 to 309 s each on 16 vCPUs (AMD EPYC, Intel Xeon).", "levels of the glass in our DFT code, once with HSE06 and twice with dielectric-dependent PBE0, 6 runs (110 atoms): 219 to 771 s each on 16 vCPUs (AMD EPYC, Intel Xeon)."]}